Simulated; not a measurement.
{"formula": "Cu2WTe4", "space_group": "P-42m", "property": "piezoelectric response", "method": {"name": "r²SCAN+rVV10, from the Berry phases and stresses of strained cells, the Born charges and the vibrations at Γ, at 0 K, with the response to a field in r²SCAN", "program": "dft", "known_error": "In our tests of r²SCAN on three crystals like wurtzite, d₃₃ was 2 to 20% from the measured one, and a soft crystal's coefficients, or those whose electrons' and atoms' parts largely cancel, can be much further off."}, "notes": ["The coefficients are the independent ones of one domain, in Voigt's notation, with x along a and y in the plane of a and b. e is for a held strain, and d for a free crystal. Both change sign in the inverted crystal.", "The values leave out spin–orbit coupling.", "The remaining notes are on the crystal's structure and ground state.", "r²SCAN+rVV10 puts Cu's and Ag's filled d levels too high, so such a compound's gap is typically 0.6 to 1.1 eV too narrow, and can close."], "caution": "Some of these results are doubtful; see the notes after them.", "structure": {"cell": {"a": 5.734, "c": 6.03}, "sites": [["Cu", "2e", 0.5, 0, 0], ["W", "1a", 0, 0, 0], ["Te", "4n", 0.2499, 0.2499, 0.2611]], "relaxed_in": "r²SCAN+rVV10", "starting_structure": "a guess, made by putting other elements into another crystal's structure, and relaxing or resizing it with learned potentials"}, "values": {"largest_longitudinal_e_C_per_m2": 0.07, "largest_longitudinal_d_pC_per_N": 2.1, "largest_shear_d_pC_per_N": 6.7, "size_of_hydrostatic_d_pC_per_N": 0.0, "largest_longitudinal_g_mV_m_per_N": 24.5, "largest_thickness_coupling_k2_percent": 0.2, "largest_shear_thickness_coupling_k2_percent": 0.6, "largest_clamped_film_e31f_C_per_m2": 0.16, "largest_harvesting_figure_GPa": 0.31, "e_C_per_m2": {"e14": 0.02, "e36": 0.15}, "d_pC_per_N": {"d14": 2.2, "d36": 6.7}, "elastic_constants_GPa": {"C11": 69.1, "C12": 15.9, "C13": 10.3, "C33": 31.1, "C44": 9.8, "C66": 21.8}}, "ground_state": {"method": "r²SCAN+rVV10", "program": "dft", "energy_above_hull_meV_per_atom": 45, "magnetic_order": "none"}, "notes_on_the_results": {"notes": ["The longitudinal e is largest in size along (x, y, z) = (0.58, 0.58, 0.58), at +0.07 C/m². Of that, −0.28 comes from the electrons with the atoms held, and +0.35 from the atoms' shifts.", "A plate's most nearly longitudinal thickness vibration has a coupling k² of up to 0.2%, with the plate's normal along (x, y, z) = (0.49, 0.49, 0.72). Along it, the static permittivity with the cell held is 9.6, and the stiffness against stretching is 38 GPa. A shear thickness vibration's k² is up to 0.6%, with the normal along (x, y, z) = (0.62, 0.00, 0.79). Its motion is along (x, y, z) = (0.00, 1.00, 0.00), with an e of 0.08 C/m² in size and a stiffness at zero field of 14.3 GPa. The static permittivity along that normal is 9.4.", "In a film that its substrate holds in the plane, the transverse coefficient e₃₁,f, which is the charge on its faces for a stretch in the plane, is up to 0.16 C/m² in size, with the film's normal along (x, y, z) = (0.27, 0.27, 0.92). With that normal, e₃₁,f is −0.16 C/m² for a stretch along (x, y, z) = (0.71, −0.71, 0.00), against +0.06 for one across that. Of the −0.16, +0.20 comes from the electrons with the atoms held, and −0.36 from the atoms' shifts, to which the vibration at 72 cm⁻¹ (77% Te and 22% W, by kinetic energy) gives −0.19. The harvesting figure e₃₁,f²/ε is up to 0.31 GPa, with the normal along (x, y, z) = (0.25, 0.25, 0.94), where the film's relative permittivity is 9.0.", "In size, the largest longitudinal d is 2.1 pC/N, along (x, y, z) = (0.58, 0.58, 0.58). The largest voltage coefficient g of a plate with electrodes on its faces, which is d over the free crystal's permittivity, both along its normal, is 24.5 mV m/N, along (x, y, z) = (0.57, 0.57, 0.60). The largest shear coefficient of any cut is 6.7 pC/N in size, with the field along c, and the shear in the plane normal to the field. The crystal isn't polar, so an equal pressure on all sides gives no polarisation.", "The electrons' and the atoms' parts largely cancel, so e and the figures that follow from it are rough.", "The remaining notes are on the crystal's structure and ground state.", "Another structure of this formula, one built by analogy with a form of Cu₂WSe₄, in space group I-42m, lies 10 meV per atom below the crystal."]}, "run_times": {"this_property": ["r²SCAN+rVV10 finite-difference Γ-point phonons with their ground state (7 atoms, 108 k-points): 58 s on 16 vCPUs (Intel Xeon).", "r²SCAN DFPT permittivity and Born charges with their ground state (7 atoms, 108 k-points, further k-points of its own for the field's response): 32 s on 16 vCPUs (Intel Xeon).", "r²SCAN+rVV10 single point with Berry-phase polarisation, 3 runs (7 atoms, 8×8×8 k-mesh): 47 to 58 s each on 4 vCPUs (Intel Xeon), summing to 2.7 min.", "r²SCAN+rVV10 single point with Berry-phase polarisation, 2 runs (7 atoms, 8×8×8 k-mesh): 44 to 61 s each on 16 vCPUs (Intel Xeon).", "Together these used 63 vCPU-minutes."]}}